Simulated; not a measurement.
{"title": "HF splitting its H–F bond, from starts over InF and P, on bare InP(110) (after 1 HF)", "sort": "a cation's further halogenation", "process": "chemical etching, by neutral molecules or atoms in a vacuum, with no ions, light or solvent", "equation": "*InF + HF(g) → *InF–F + H (on 1 P), where F63 is shared with In53", "notation": "A star marks an atom that is bound to the rest of the solid, a dot a dangling bond, and (g) one molecule or atom in the gas. A cation is written with every halogen that touches it, shared ones included, and without its other anions, so that isn't its valence.", "surface": "bare InP(110). The surface had already been through *In + *P + HF(g) → *In–F + *P–H. Each earlier step gave the lowest such product that a search found, whatever its barrier.", "molecules": ["HF, hydrogen fluoride"], "series": [{"series": "A molecule parts over two of the surface's atoms (the etchant: HF; the proton's relay: none; the earlier steps: 1 × HF on one cation; the atoms to which its halves are drawn: a cation and P)", "what_changes": "the surface and its site", "here": "bare InP(110); In and P"}, {"series": "A molecule parts over two of the surface's atoms (the etchant: HF; the proton's relay: none; the surface: bare InP(110); the atoms to which its halves are drawn: In and P; the earlier steps' gas: HF)", "what_changes": "the number of earlier steps on that atom", "here": "1"}, {"series": "A molecule parts over two of the surface's atoms (the etchant: HX; the proton's relay: none; the surface: bare InP(110); the earlier steps: 1 × HX on one In; the atoms to which its halves are drawn: In and P)", "what_changes": "the halogen X", "here": "F"}], "method": {"slab": "The slab was cut from the bulk crystal, with 5 atomic layers and a bare, relaxed back. The lowest 2 are held. For this record DFT relaxed all but the 24 held atoms of the slab's 62 (In₃₀P₃₀HF), in a periodic cell of 12.49 by 11.77 Å at 90° (1.47 nm²) that is 25 Å high.", "dft": "Plane-wave PAW DFT, with a cutoff of 570 eV (around which the plane waves fade out), a 2×2 mesh of k-points shifted from Γ by 0.5 and 0.5 of a step, Gaussian smearing of 0.01 eV and a dipole correction. Each gas is one molecule in a box, at the same cutoff. Structures were converged on r²SCAN+rVV10's own forces, to 0.03 eV/Å unless a doubt says otherwise, by our optimiser, in which a learned potential only chooses the next point. Each energy is then a single point with a search for lower electronic states, magnetic ones included. The values in HSE06-D3(BJ), rev-vdW-DF2, RPBE and ωB97M-V are such single points on r²SCAN+rVV10's structures, and not those methods' own minima or saddles. RPBE has no dispersion term, so can put a state that dispersion binds, as it does a large adsorbed molecule, far too high.", "search": "Paths were searched with the potential PET-MAD (PET-MAD-S 1.6, learned from r²SCAN without spin), with D3(BJ) added. From 4 choices of reacting atoms it relaxed 103 poses with the bonds half made, tried to climb from 16 of them to saddles, and drove the bonds from 10 other starts, and found 22 paths, repeats included. The choices were of these sorts: over two bonded atoms; over two atoms that aren't bonded. 5 of the lowest paths were then tried in DFT. The record gives one that runs downhill from the gas if there is one, and otherwise the lowest, preferring those without side reactions. Each saddle has a negative curvature in DFT, and was followed down on both sides. A lower path, or another reaction altogether, may exist. Any barrier between the gas and the path's start wasn't searched for in DFT. Beside those counts, a second search from 31 new starts, with another learned potential, offered DFT two further paths. The path that is given came from it.", "zero_point_terms": "They are harmonic, from the vibrations of 12 atoms at and around the reacting bonds, with all the others held.", "warnings": "The optimiser's points go through the program's interface for dynamics, which can warn of a trajectory's energy whenever the search jumps to an unrelated structure. A real change of electronic state at a given structure shows against its single point, and is then listed as a doubt."}, "known_errors": ["This sort of step hasn't been checked against measurements. Where 17 saddles from the same search were set against experiments, mostly for small molecules on silicon and metals, r²SCAN+rVV10's energy from the gas was off by 0.38 eV on average (70% of their mean size), and too low in 16.", "In a random 44 steps with a whole barrier, a harder search from another seed moved that by a mean 0.04 eV (3%), and lowered no highest saddle by over 0.05 eV, but in two it found only a barrier 0.3 or 0.5 eV (5 or 48%) higher. Of eight with a partial or stray path, it lowered one by 1.05 eV (75% of those barriers' mean). Of 11 with no barrier, it gave a saddle in one. ", "Energies are electronic ones, extrapolated to no smearing, with no zero-point, thermal or entropy terms and no spin–orbit coupling. They hold for this slab and coverage, and the slab's size wasn't varied for this case.", "A surface that earlier steps prepared may not be in its lowest form. "], "doubts": ["Some of these results are doubtful; see the notes after them."], "reacting_bonds": {"mechanism_searched": "The molecule's F goes to In. Its H is drawn towards P, but may end elsewhere.", "site_and_mechanism": "over two atoms that aren't bonded", "bonds_to_form": ["In49–F63"], "bonds_to_break": ["F63–H64"], "pairs_that_the_search_drew_together": ["P60–H64"]}, "outcome": "Two saddles were found on the path. In the adsorbed complex H64 is shared between the acid's own F63 and the surface's F61, at 1.15 and 1.15 Å, and F63 is also bonded to In51. That counts as adsorption, by a strong hydrogen bond.", "values": [{"quantity": "barrier", "definition": "The energy of saddle 1 less that of the adsorbed complex. It's the path's largest rise from a minimum to a later saddle. The path itself starts 0.54 eV above the latter, and no barrier between those two was calculated.", "eV": {"r²SCAN+rVV10": 0.79, "HSE06-D3(BJ)": 0.89, "rev-vdW-DF2": 0.71, "RPBE": 0.67, "ωB97M-V": 0.95}, "agreement": "The slab's 4 methods with dispersion span 0.24 eV, or 30% of r²SCAN+rVV10's value.", "zero_point_term_to_add_eV": {"r²SCAN+rVV10": -0.1}}, {"quantity": "saddle's energy from the gas", "definition": "The energy of saddle 1 less that of the reactants apart. It's negative where the saddle lies below the gas's level.", "eV": {"r²SCAN+rVV10": -0.5, "HSE06-D3(BJ)": -0.27, "rev-vdW-DF2": -0.41, "RPBE": -0.07, "ωB97M-V": -0.25}, "agreement": "The slab's 4 methods with dispersion agree on the sign, and span 0.25 eV, or 50% of r²SCAN+rVV10's value. RPBE, without dispersion, has the same sign as r²SCAN+rVV10.", "zero_point_term_to_add_eV": {"r²SCAN+rVV10": -0.08}}, {"quantity": "reverse barrier", "definition": "The energy of saddle 1 less that of intermediate 1. It's the largest such rise on the way back from the path's end.", "eV": {"r²SCAN+rVV10": 0.38, "HSE06-D3(BJ)": 0.44, "rev-vdW-DF2": 0.34, "RPBE": 0.42, "ωB97M-V": 0.56}, "agreement": "The slab's 4 methods with dispersion span 0.22 eV, or 58% of r²SCAN+rVV10's value.", "zero_point_term_to_add_eV": {"r²SCAN+rVV10": -0.09}}, {"quantity": "adsorption energy", "definition": "The energy of the adsorbed complex less that of the reactants apart. It's negative where the gas binds, before it reacts. Only places near the reacting sites were searched.", "eV": {"r²SCAN+rVV10": -1.28, "HSE06-D3(BJ)": -1.15, "rev-vdW-DF2": -1.11, "RPBE": -0.74, "ωB97M-V": -1.2}, "agreement": "The slab's 4 methods with dispersion agree on the sign, and span 0.17 eV, or 13% of r²SCAN+rVV10's value. RPBE, without dispersion, has the same sign as r²SCAN+rVV10.", "zero_point_term_to_add_eV": {"r²SCAN+rVV10": 0.02}}, {"quantity": "reaction energy", "definition": "The energy of the path's end less that of the reactants apart. It's negative where the step releases energy. The product is the minimum in which this path ends, and may not be the lowest.", "eV": {"r²SCAN+rVV10": -0.83, "HSE06-D3(BJ)": -0.55, "rev-vdW-DF2": -0.67, "RPBE": -0.3, "ωB97M-V": -0.73}, "agreement": "The slab's 4 methods with dispersion agree on the sign, and span 0.28 eV, or 34% of r²SCAN+rVV10's value. RPBE, without dispersion, has the same sign as r²SCAN+rVV10.", "zero_point_term_to_add_eV": {"r²SCAN+rVV10": 0.0}}], "rate_constants": {"about": "log₁₀ of rates in s⁻¹ over one saddle at one site, by harmonic transition-state theory. Each takes its method's energies, and r²SCAN+rVV10's quantum vibrations of the atoms that the zero-point terms cover, with those under 50 cm⁻¹ raised to that. The spread is that of the methods with dispersion. It isn't the whole error, since tunnelling, other paths, anharmonic motion and the other atoms' entropy are left out. None is given where a barrier is too low for the theory, or from a molecule that the method binds by under 3kT. They haven't been checked against measurements, and aren't rates of growth or etching.", "tables": [{"of": "From the gas over saddle 1. It's for a free site and an ideal gas at 1 Torr, and holds while adsorbed molecules mostly desorb again. None is given where they would mostly fill the site.", "rates": [{"celsius": 600, "log10_per_second": {"r²SCAN+rVV10": null, "HSE06-D3(BJ)": null, "rev-vdW-DF2": null, "RPBE": 3.8, "ωB97M-V": 4.8}}]}, {"of": "From the adsorbed complex over saddle 1. The molecule can desorb instead, so this doesn't rank gases by how readily they react.", "rates": [{"celsius": 25, "log10_per_second": {"r²SCAN+rVV10": 1.4, "HSE06-D3(BJ)": -0.2, "rev-vdW-DF2": 2.8, "RPBE": 3.5, "ωB97M-V": -1.3}, "spread_in_decades": 4.1}, {"celsius": 250, "log10_per_second": {"r²SCAN+rVV10": 6.7, "HSE06-D3(BJ)": 5.7, "rev-vdW-DF2": 7.4, "RPBE": 7.8, "ωB97M-V": 5.1}, "spread_in_decades": 2.3}, {"celsius": 600, "log10_per_second": {"r²SCAN+rVV10": 9.5, "HSE06-D3(BJ)": 8.9, "rev-vdW-DF2": 10.0, "RPBE": 10.2, "ωB97M-V": 8.6}, "spread_in_decades": 1.4}]}, {"of": "Backwards from intermediate 1 over saddle 1.", "rates": [{"celsius": 25, "log10_per_second": {"r²SCAN+rVV10": 7.4, "HSE06-D3(BJ)": 6.4, "rev-vdW-DF2": 7.9, "RPBE": 6.6, "ωB97M-V": 4.3}, "spread_in_decades": 3.6}, {"celsius": 250, "log10_per_second": {"r²SCAN+rVV10": 9.6, "HSE06-D3(BJ)": 9.0, "rev-vdW-DF2": 9.9, "RPBE": 9.1, "ωB97M-V": 7.8}, "spread_in_decades": 2.1}, {"celsius": 600, "log10_per_second": {"r²SCAN+rVV10": 10.8, "HSE06-D3(BJ)": 10.4, "rev-vdW-DF2": 11.0, "RPBE": 10.5, "ωB97M-V": 9.7}, "spread_in_decades": 1.3}]}]}, "notes": ["A separate search over sites and conformers found no product of this equation alone that lies more than 0.05 eV below this path's."], "states": {"about": "All of these are r²SCAN+rVV10's, unless a key names another method. An atom's number is its place in the cell, and a bonded neighbour is any atom within about 1.3 times the sum of the covalent radii, which at a saddle can be a mere contact. Energies count from the surface before the step, with any arriving gas far away. An imaginary wavenumber is from DFT's curvature along a direction that the optimiser's model gave, so its size is a lower limit. Stiff vibrations are the harmonic ones above 1300 cm⁻¹, of the atoms around the reacting bonds alone. A slab's gap and edges are those of the whole thin slab at its k-points, surface states and underside included, so they aren't the material's own. Those points omit Γ, so they can overstate even the slab's gap, and serve only to compare states. Where a molecule has no bound empty level, its LUMO is a state of its box. The dipole is the whole cell's, and is positive where its positive end is on top.", "in_order": [{"state": "the surface before the step", "is": "a minimum", "stiff_vibrations_per_cm": [2400], "bonded_neighbours_Å": {"In49": "F61 1.98, P59 2.51, P43 2.55, P55 2.63", "P60": "In50 2.50, In54 2.51, In37 2.57"}, "bader_charges_e": {"In49": 1.25, "P60": -0.77}, "gap_eV": {"r²SCAN+rVV10": 1.91, "HSE06-D3(BJ)": 2.29}, "band_edges_from_the_vacuum_eV": {"r²SCAN+rVV10": {"highest_filled": -5.91, "lowest_empty": -4.01}, "HSE06-D3(BJ)": {"highest_filled": -6.13, "lowest_empty": -3.84}}, "dipole_e_Å": -0.21}, {"state": "the arriving gas", "is": "a molecule of HF", "lengths_Å": {"F63–H64": 0.92}, "stiff_vibrations_per_cm": [4095], "bonded_neighbours_Å": {"F63": "H64 0.92", "H64": "F63 0.92"}, "bader_charges_e": {"F63": -0.72, "H64": 0.72}, "homo_lumo_gap_eV": {"r²SCAN+rVV10": 9.73, "HSE06-D3(BJ)": 10.74}}, {"state": "the adsorbed complex", "is": "a minimum off the path, the lowest that was found with the gas whole or only sharing its H, which may lie at another site", "energy_eV": -1.28, "lengths_Å": {"F63–H64": 1.15, "F63–In51": 2.18, "H64–F61": 1.15}, "stiff_vibrations_per_cm": [2405], "bonded_neighbours_Å": {"In51": "F63 2.18, P57 2.51, P45 2.52, P55 2.56", "F61": "H64 1.15, In49 2.18", "F63": "H64 1.15, In51 2.18", "H64": "F63 1.15, F61 1.15"}, "bader_charges_e": {"In51": 1.13, "F61": -0.77, "F63": -0.77, "H64": 0.73, "sum over the atoms from the gas": -0.04}, "gap_eV": {"r²SCAN+rVV10": 1.93, "HSE06-D3(BJ)": 2.32}, "dipole_e_Å": -0.09, "other_bonds_since_the_reactants": "In51–F63 and F61–H64 formed"}, {"state": "the path's start", "is": "a minimum", "energy_eV": -0.74, "lengths_Å": {"In49–F63": 3.81, "F63–H64": 0.97, "P60–H64": 2.23}, "other_bonds_since_the_reactants": "In53–F63 formed"}, {"state": "saddle 1", "is": "a saddle", "energy_eV": -0.5, "lengths_Å": {"In49–F63": 3.63, "F63–H64": 1.31, "P60–H64": 1.62}, "angles_deg": {"H64–F63–In49": 87}, "imaginary_wavenumber_per_cm": 756, "stiff_vibrations_per_cm": [2398], "bonded_neighbours_Å": {"In49": "F61 1.98, P59 2.50, P43 2.56, P55 2.64", "P60": "H64 1.62, In54 2.52, In50 2.55, In37 2.59", "F63": "In53 2.18", "H64": "P60 1.62"}, "bader_charges_e": {"In49": 1.25, "P60": -0.77, "F63": -0.74, "H64": 0.34, "sum over the atoms from the gas": -0.41}, "gap_eV": {"r²SCAN+rVV10": 1.91, "HSE06-D3(BJ)": 2.31}, "dipole_e_Å": -0.22, "other_bonds_since_the_reactants": "In53–F63 formed"}, {"state": "intermediate 1", "is": "a minimum", "energy_eV": -0.88, "lengths_Å": {"In49–F63": 4.31, "F63–H64": 3.03, "P60–H64": 1.42}, "stiff_vibrations_per_cm": [2397, 2413], "bonded_neighbours_Å": {"In49": "F61 1.99, P59 2.49, P43 2.57, P55 2.65", "P60": "H64 1.42, In50 2.55, In54 2.56, In37 2.61", "F63": "In53 2.00", "H64": "P60 1.42"}, "bader_charges_e": {"In49": 1.24, "P60": -0.16, "F63": -0.77, "H64": -0.41, "sum over the atoms from the gas": -1.18}, "gap_eV": {"r²SCAN+rVV10": 1.92, "HSE06-D3(BJ)": 2.32}, "dipole_e_Å": -0.32, "other_bonds_since_the_reactants": "In53–F63 formed"}, {"state": "saddle 2", "is": "a saddle", "energy_eV": -0.78, "lengths_Å": {"In49–F63": 2.9, "F63–H64": 2.42, "P60–H64": 1.42}, "angles_deg": {"H64–F63–In49": 96}, "imaginary_wavenumber_per_cm": 69, "stiff_vibrations_per_cm": [2383, 2404], "bonded_neighbours_Å": {"In49": "F61 1.97, P59 2.49, P43 2.59, P55 2.76", "P60": "H64 1.42, In50 2.55, In54 2.55, In37 2.61", "F63": "In53 2.06", "H64": "P60 1.42"}, "bader_charges_e": {"In49": 1.31, "P60": -0.16, "F63": -0.79, "H64": -0.41, "sum over the atoms from the gas": -1.19}, "gap_eV": {"r²SCAN+rVV10": 1.89, "HSE06-D3(BJ)": 2.29}, "dipole_e_Å": -0.22, "other_bonds_since_the_reactants": "In53–F63 formed"}, {"state": "the path's end", "is": "a minimum", "energy_eV": -0.83, "lengths_Å": {"In49–F63": 2.32, "F63–H64": 2.48, "P60–H64": 1.41}, "stiff_vibrations_per_cm": [2370, 2416], "bonded_neighbours_Å": {"In49": "F61 1.97, F63 2.32, P59 2.51, P43 2.60, P55 2.91", "P60": "H64 1.41, In50 2.55, In54 2.55, In37 2.61", "F63": "In53 2.16, In49 2.32", "H64": "P60 1.41"}, "bader_charges_e": {"In49": 1.4, "P60": -0.16, "F63": -0.8, "H64": -0.42, "sum over the atoms from the gas": -1.22}, "gap_eV": {"r²SCAN+rVV10": 1.88, "HSE06-D3(BJ)": 2.28}, "dipole_e_Å": -0.18, "other_bonds_since_the_reactants": "In53–F63 formed"}]}, "structures": {"about": "Positions in Å of the reacting groups and the atoms that hold them, with the vacuum along +z. The minima and saddles are r²SCAN+rVV10's. The slab is periodic in its plane, so two bonded atoms may be printed a cell apart.", "the path's start": "In37 2.08 -2.95 12.46; P43 4.14 -1.45 12.44; In49 3.91 0.04 14.49; In50 4.16 -5.39 14.18; In53 0.10 0.27 14.29; In54 -0.04 -5.47 14.11; P55 6.22 1.31 14.43; P59 2.08 1.71 14.83; P60 2.02 -4.19 14.73; F61 3.94 -1.36 15.90; F63 0.71 -1.53 15.84; H64 1.28 -2.28 15.62", "saddle 1": "In37 2.06 -2.92 12.34; P43 4.13 -1.46 12.44; In49 3.96 0.00 14.53; In50 4.21 -5.34 14.20; In53 0.20 0.06 14.41; In54 -0.15 -5.48 14.11; P55 6.25 1.32 14.43; P59 2.11 1.65 14.87; P60 1.97 -4.20 14.59; F61 4.30 -1.39 15.90; F63 0.89 -1.67 15.53; H64 1.50 -2.80 15.26", "saddle 2": "In37 2.04 -2.85 12.39; P43 4.12 -1.42 12.52; In49 3.74 -0.02 14.66; In50 4.38 -5.54 14.12; In53 0.18 0.22 14.43; In54 -0.20 -5.58 14.12; P55 6.16 1.29 14.45; P59 2.09 1.84 14.85; P60 2.08 -4.48 14.42; F61 4.38 -1.33 16.00; F63 1.23 -1.27 15.38; H64 2.07 -3.54 15.48", "the path's end": "In37 2.05 -2.86 12.39; P43 4.11 -1.41 12.54; In49 3.57 -0.11 14.73; In50 4.38 -5.56 14.11; In53 0.20 0.28 14.36; In54 -0.21 -5.60 14.10; P55 6.12 1.28 14.46; P59 2.08 1.90 14.85; P60 2.08 -4.52 14.41; F61 4.44 -1.27 16.07; F63 1.56 -1.18 15.20; H64 2.09 -3.59 15.48"}, "notes_on_the_results": {"doubts": ["The path's start lies 0.54 eV above the adsorbed complex. No path up to it was converged, so a higher saddle may lie there.", "Another proposed path, which might be lower, came to nothing in DFT. It reacted in another way first."]}, "run_times": ["search for the lowest product with the learned potential PET-MAD and D3(BJ), 2 runs (62 to 64 atoms): 89 to 153 s each on 16 vCPUs (AMD EPYC, Intel Xeon).", "r²SCAN+rVV10 relaxation, with the learned potential PET-MAD choosing the steps, 9 runs (60 to 64 atoms): 40 to 184 s each on 16 vCPUs (AMD EPYC).", "r²SCAN+rVV10 single point, with a search for lower electronic states, 14 runs (60 to 64 atoms): 73 to 395 s each on 16 vCPUs (AMD EPYC, Intel Xeon).", "r²SCAN+rVV10 relaxation of a molecule in the DFT code, with the learned potential PET-MAD choosing the steps (2 atoms): 11 s on 8 vCPUs (AMD EPYC).", "r²SCAN+rVV10 single point of a molecule in the DFT code, with a search for lower electronic states (2 atoms): 17 s on 8 vCPUs (AMD EPYC).", "relaxations with the learned potential PET-MAD and D3(BJ) (62 atoms): 56 s on 8 vCPUs (Intel Xeon).", "search for the step's paths with the learned potential PET-MAD and D3(BJ) (64 atoms): 907 s on 16 vCPUs (AMD EPYC).", "starts for a second search with the learned potential PET-MAD and D3(BJ) (64 atoms): 104 s on 8 vCPUs (Intel Xeon).", "searches for saddles and their ends with a learned potential, and not DFT (64 atoms): 40 s on one shared H100.", "single points on a second search's paths with the learned potential PET-MAD and D3(BJ) (64 atoms): 54 s on 4 vCPUs (Intel Xeon).", "r²SCAN+rVV10 search for saddles and their ends in the DFT code, with the learned potential PET-MAD choosing the steps (64 atoms): 2,602 s on 16 vCPUs (AMD EPYC).", "rev-vdW-DF2 single point of a molecule in the DFT code, with a search for lower electronic states (2 atoms): 9 s on 8 vCPUs (AMD EPYC).", "RPBE single point of a molecule in the DFT code, with a search for lower electronic states (2 atoms): 6 s on 8 vCPUs (AMD EPYC).", "HSE06-D3(BJ) single point of a molecule in the DFT code, with a search for lower electronic states (2 atoms): 12 s on 8 vCPUs (AMD EPYC).", "ωB97M-V single point of a molecule in the DFT code, with a search for lower electronic states (2 atoms): 30 s on 8 vCPUs (AMD EPYC).", "rev-vdW-DF2 single point, with a search for lower electronic states, 2 runs (62 to 64 atoms): 64 to 78 s each on 16 vCPUs (AMD EPYC).", "RPBE single point, with a search for lower electronic states, 2 runs (62 to 64 atoms): 55 to 112 s each on 16 vCPUs (AMD EPYC, AMD EPYC 9755).", "HSE06-D3(BJ) single point, with a search for lower electronic states, 2 runs (62 to 64 atoms): 20 to 22 s each on one H100.", "ωB97M-V single point, with a search for lower electronic states (62 atoms): 77 s on one H100.", "rev-vdW-DF2 single points on 4 structures in the DFT code, with a search for lower electronic states (64 atoms): 697 s on 16 vCPUs (AMD EPYC 9755).", "RPBE single points on 4 structures in the DFT code, with a search for lower electronic states (64 atoms): 480 s on 16 vCPUs (AMD EPYC 9755).", "HSE06-D3(BJ) single points on 4 structures in the DFT code, with a search for lower electronic states (64 atoms): 85 s on one H100.", "ωB97M-V single points on 4 structures in the DFT code, with a search for lower electronic states (64 atoms): 301 s on one H100.", "r²SCAN+rVV10 force constants by finite differences in the DFT code, 6 runs (62 to 64 atoms): 665 to 2,351 s each on 16 vCPUs (AMD EPYC, AMD EPYC 9755, Intel Xeon).", "r²SCAN+rVV10 force constants by finite differences in the DFT code (2 atoms): 25 s on 8 vCPUs (AMD EPYC).", "ωB97M-V single point, with a search for lower electronic states (64 atoms): 5,088 s on 16 vCPUs (Intel Xeon)."]}